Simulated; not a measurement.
{"formula": "MgTaRhIr", "space_group": "F-43m", "property": "Bader charges", "method": {"name": "r²SCAN, with Bader's analysis of the density", "program": "our DFT code", "known_error": "In our tests on over 100 crystals, our DFT code's and VASP's mean charges of an element differed by 0.01 e in the median, and by about 0.3 e at most, in perchlorates, where our DFT code's match a calculation with all the electrons."}, "notes": ["A Bader charge is not an oxidation state: in a salt it's usually smaller, and in an alloy it also counts how the atoms share the space.", "Our own script averages the atoms' charges, and gives any maximum of the density on a bond between two like atoms of a non-metal or metalloid to those atoms.", "Electrons between the atoms, as in an electride, count as an atom's unless the density has a maximum there.", "The values leave out spin–orbit coupling."], "structure": {"cell": {"a": 6.263}, "sites": [["Mg", "4a", 0, 0, 0], ["Ta", "4b", 0.5, 0.5, 0.5], ["Rh", "4c", 0.25, 0.25, 0.25], ["Ir", "4d", 0.75, 0.75, 0.75]], "relaxed_in": "r²SCAN", "starting_structure": "a calculated one from the Alexandria database"}, "values": {"mean_charges_e": {"Mg": 1.61, "Ta": 1.5, "Rh": -1.18, "Ir": -1.93}, "mean_basin_volumes_Å3": {"Mg": 4.9, "Ta": 13.2, "Rh": 19.6, "Ir": 23.8}}, "ground_state": {"method": "r²SCAN", "program": "our DFT code", "energy_above_hull_meV_per_atom": 26, "magnetic_order": "none"}, "run_times": {"this_property": ["Our DFT code, r²SCAN single point with Bader charges (4 atoms, 15×15×15 k-mesh): 25 s on 4 vCPUs (Intel Xeon)."]}}